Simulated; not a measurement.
{"formula": "La2Y3Ag3", "space_group": "Immm", "property": "electric field gradients and quadrupole couplings", "method": {"name": "r²SCAN", "program": "dft", "known_error": "In our tests on 74 crystals, 83 quadrupole couplings of various elements lay typically 10% from the measured ones, and within 25% four times in five, though small ones can be far off."}, "notes": ["The gradients are for atoms at rest. Vzz is the tensor's principal value of largest size. A coupling is the size of eQVzz/h, for the isotope's tabulated quadrupole moment Q (Stone, IAEA, INDC(NDS)-0833, 2021). A site's number counts its element's sites in the structure's order."], "caution": "Some of these results are doubtful; see the notes after them.", "structure": {"cell": {"a": 3.692, "b": 5.193, "c": 22.642}, "sites": [["La", "4i", 0, 0, 0.2255], ["Y", "2a", 0, 0, 0], ["Y", "4j", 0.5, 0, 0.3857], ["Ag", "2c", 0.5, 0.5, 0], ["Ag", "4j", 0.5, 0, 0.1067]], "relaxed_in": "r²SCAN", "starting_structure": "a calculated one from the Alexandria database"}, "values": {"sites": {"La": {"Vzz_1e21_V_per_m2": 17.3, "asymmetry": 0.97, "Vzz_axis": "along b", "isotope": "139La", "quadrupole_coupling_size_MHz": 86.2, "highest_NQR_line_MHz": 16.6}, "Y1": {"Vzz_1e21_V_per_m2": -0.99, "asymmetry": 0.42}, "Y2": {"Vzz_1e21_V_per_m2": -0.34, "asymmetry": 0.29}, "Ag1": {"Vzz_1e21_V_per_m2": -0.55, "asymmetry": 0.27}, "Ag2": {"Vzz_1e21_V_per_m2": -3.48, "asymmetry": 0.5}}}, "ground_state": {"method": "r²SCAN", "program": "dft", "energy_above_hull_meV_per_atom": 53, "magnetic_order": "none"}, "notes_on_the_results": {"notes": ["At Y1, Y2, Ag1 and Ag2, a coarser mesh of k-points may change the gradient by up to a quarter, or by 0.04 × 10²¹ V/m² where it is small.", "Where the asymmetry is near 1, Vzz's sign and axis say little."]}, "run_times": {"this_property": ["r²SCAN single point with electric field gradients, 2 runs (8 atoms): 14 s (960 k-points) and 29 s (2,160 k-points) on 16 vCPUs (AMD EPYC)."]}}